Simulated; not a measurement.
{"formula": "RbNa2AsO4", "space_group": "I-42m", "property": "effective masses", "method": {"name": "r²SCAN without spin–orbit coupling or phonons, as the bare bands' conductivity masses, averaged over each edge's carriers at 300 K", "program": "The DFT code and BoltzTraP2 26.3.1", "known_error": "We have no test on bands as narrow as its holes', whose masses depend strongly on the functional, and whose real carriers often hop as small polarons, while in our tests the electrons' masses of 12 semiconductors were 8% off HSE06's."}, "notes": ["A carrier's mass is the harmonic mean over directions.", "The distance to the next band is the least at one k-point, among the states within 0.1 eV of the edge.", "Coordinates of k are in the reciprocal axes of the conventional cell.", "The remaining notes are on the crystal's structure and ground state.", "The gap in r²SCAN is typically 20 to 30% too narrow, by our tests."], "values": {"electron_mass_mₑ": 0.45, "electron_density_of_states_mass_mₑ": 0.45, "effective_density_of_conduction_states_at_300_K_per_cm3": 7.5e+18, "conduction_bottom_at": "Γ", "distance_to_the_next_conduction_band_eV": 3.49, "hole_mass_mₑ": 6.9, "hole_masses_by_direction_mₑ": {"in the ab plane": 5.5, "along c": 14}, "hole_density_of_states_mass_mₑ": 15, "effective_density_of_valence_states_at_300_K_per_cm3": 1.5e+21, "valence_top_at": "zone-boundary point k = (0.5, 0.5, 0)", "distance_to_the_next_valence_band_eV": 0.0}, "structure": {"cell": {"a": 5.785, "c": 7.456}, "sites": [["Rb", "2a", 0, 0, 0], ["Na", "4d", 0, 0.5, 0.25], ["As", "2b", 0, 0, 0.5], ["O", "8i", 0.1705, 0.1705, 0.3698]], "relaxed_in": "r²SCAN", "starting_structure": "a calculated one, made by putting other elements into a structure from the Materials Project or the Crystallography Open Database and relaxing it with the learned potential PET-OMat"}, "ground_state": {"method": "r²SCAN", "program": "dft", "energy_above_hull_meV_per_atom": 1, "magnetic_order": "none"}, "run_times": {"this_property": ["r²SCAN single point with band energies, 3 runs (8 atoms, 75 k-points): from 4 s (bands at 3 k-points) to 14 s (bands at 189 k-points) on 4 vCPUs (AMD EPYC), summing to 24 s.", "r²SCAN single point with band energies, 3 runs (8 atoms, 75 k-points): from 6 s to 13 s (both of those: bands at 320 k-points) on 16 vCPUs, summing to 28 s.", "BoltzTraP2, band interpolation and Boltzmann transport (8 atoms, 4 bands, 472 irreducible k-points): 18 s on 4 vCPUs (AMD EPYC).", "Together these used 10 vCPU-minutes."]}}